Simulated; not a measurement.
{"film": "amorphous Ga–Zn oxide (Ga:Zn = 5:1)", "defect": "one H in an oxygen vacancy", "method": "Plane-wave PAW DFT in VASP 6.6.1, with the potentials In_d, Ga_d_GW, Zn, O and H, at 450 eV, in a periodic amorphous cell of about 72 metal atoms, made self-consistent at the one k-point (¼, ¼, ¼). Each run begins with a rough one in PBEsol, which in a charged cell gives a BRMIX warning, as it starts from neutral atoms. Every run is a single point at a structure that r²SCAN relaxed in our DFT code, in a cell that a learned potential had quenched. A defect's structure is a minimum from a search about one site. It needn't be the lowest there, nor its charge the stable one. The cell has one defect for about 100 O, and a uniform background cancels any charge. Its O are matched to the perfect film's by the least movement, which also names any vacant site, and a distance from the defect is from the nearest of that site and its H. r²SCAN and LAK are meta-GGAs, and HSE06 is a screened hybrid. A hyperfine coupling, as ESR or ENDOR sees it, is between the cell's one unpaired electron and a nucleus, with the atoms at rest, scalar relativity and no spin–orbit coupling. It has an isotropic (Fermi contact) part and a dipolar one, and its principal values include both. The core's polarisation is included for O, and left out for the metals. The nuclear g-factors are 5.586 for ¹H, −0.758 for ¹⁷O, 1.231 for ¹¹⁵In, 1.344 for ⁶⁹Ga and 0.350 for ⁶⁷Zn, from PySCF's table. An atom's spin is that within its own sphere, so the atoms' spins add up to less than one, and H's small sphere holds only about 37% of a neutral H atom's. The spread is the share of the atoms over which the spin lies, by the participation ratio of their spins' sizes. The pattern's standard deviation is that in field of all the ESR lines together, resolved splittings included, from the couplings of all the cell's In, Ga and H, taken as those isotopes, over all directions, at a g of 2 and in a much greater field. It isn't one line's width, and where one nucleus gives most of it, ESR may see separate lines. In, Ga and Zn count as bonded to O within 2.65, 2.35 and 2.5 Å, and to H within 2.45, 2.2 and 2.25, and H to O within 1.3.", "film's_making": "The film is modelled by 8 cubic, periodic and stoichiometric cells of 174 atoms, with no surface and no hydrogen of their own. A learned potential cooled each from a melt, at 10 K/ps from 1,900 to 700 K, at no pressure. r²SCAN relaxed the cells to zero pressure, though a cube keeps a shear stress of about 1 GPa, and aged them: it put a vacancy (neutral, and +2) or a proton at each O, or a hydride beside each metal atom, relaxed, undid that and relaxed again, and kept any form that was over 0.04 eV lower with no O–O or metal–metal bond. A wider search can still find lower ones. A sputtered or ALD film isn't made so, and its structure may differ.", "known_errors": "Such a form is almost never the stable one, and many sites have none. Of about 2,100, 99% lay over the mean of the two neighbouring charges in HSE06, and a neutral H atom by 1.7 to 3.2 eV. In eight small radicals in r²SCAN, each element's largest principal values were on average within 3% of those of PySCF with all electrons. In another, whose spin lies in a p orbital of O, r²SCAN's isotropic part there was 50% too large, and HSE06's 4%. At a Zn with spin in its d shell, the core's term that is left out can exceed the isotropic coupling. In six defects' cells in r²SCAN, four k-points moved the largest isotropic coupling by at most 3%, though in three the gap closed, so a larger cell, which wasn't tried, might not hold the electron so. LAK's and HSE06's values are at r²SCAN's structure, and would differ at their own. No second code has repeated a film.", "lab_check": "Against the largest principal values at ten nuclei, of interstitial Zn in ZnSe, H in CaF₂, muonium in MgO and the radicals ZnH, GaO and InO, HSE06's median miss was 5%, with eight within 30%, which passes our bars of 15% and three quarters. r²SCAN's was 5%, and LAK's 6%. But the only Ga and In among them, in GaO and InO, were 46 and 68% too small in HSE06, 30 and 44% in r²SCAN, and 10 and 12% in LAK. We found no measured coupling of a vacancy, or in a film.", "series": "Hyperfine couplings: single H atoms in oxygen vacancies in amorphous Ga–Zn oxide (Ga:Zn = 5:1)", "cell": {"name": "cell 8, site 161, from a later search", "atoms_with_no_defect": "Ga60 Zn12 O102", "side_Å": 12.8, "film's_density_g/cm³": 5.2}, "charge": "0", "hydrogen_is": "H on metal", "metals_about_the_vacant_site_in_the_perfect_film": "Ga2Zn", "atoms_within_4_Å_of_the_defect_or_described_below,_by_their_numbers_in_this_cell,_xyz_in_Å": "the vacant site: 0.67 -0.35 0.07; H 173: 0.00 0.00 0.00; Ga 3: 1.33 0.78 0.96; Zn 71: -1.41 -0.66 -0.75; Ga 38: 2.01 -1.69 0.40; O 99: 0.44 2.41 0.71; O 127: 1.67 -2.48 -1.24; O 152: -0.74 -0.07 -2.67; O 137: 1.07 0.30 2.79; O 108: -1.14 -2.59 -0.32; O 165: 3.05 1.37 0.45; Ga 12: 0.61 -1.55 2.86; O 92: 1.54 -2.71 1.81; O 129: -1.08 -1.80 2.28; O 148: -3.05 0.31 -0.70; Ga 13: 0.85 0.79 -3.03; O 151: 3.76 -1.32 0.52; O 100: 2.41 -0.15 -2.80; Ga 32: 0.08 -3.47 -1.33; O 171: 0.90 2.56 -2.31; Ga 58: -1.25 3.28 0.83; Ga 2: 1.17 3.40 -0.71; Ga 54: 4.41 0.26 -0.32; O 104: -2.13 2.27 2.20; Ga 45: 3.06 -2.08 -2.45; Ga 18: 0.93 1.52 4.19", "electrons": "one more than O²⁻, OH⁻, H⁻ and H₂ need", "spin's_spread": {"r²SCAN": 0.049, "LAK": 0.047, "HSE06": 0.045}, "atom_with_the_most_spin_in_its_sphere": {"r²SCAN": "Ga 38", "LAK": "Ga 38", "HSE06": "Ga 38"}, "nuclei,_which_are_any_H_and_the_atoms_with_the_most_spin_or_contact_density": [{"nucleus": "¹H of atom 173", "neighbours_(and_how_many_O_each_metal_has)": "Zn at 1.73 Å (3 O), Ga at 1.81 Å (3 O); nearest O at 2.55 and 2.77 Å", "spin_in_s,_p_and_d": {"r²SCAN": "0.069 0.002 0.000", "LAK": "0.065 0.002 0.000", "HSE06": "0.068 0.002 0.000"}, "isotropic_coupling_MHz": {"r²SCAN": 273, "LAK": 255, "HSE06": 262}, "principal_values_MHz": {"r²SCAN": [267, 268, 283], "LAK": [249, 250, 265], "HSE06": [256, 257, 273]}}, {"nucleus": "⁶⁹Ga of atom 38", "neighbours": "O at 1.80, 1.81 and 1.86 Å; nearest metal Ga at 2.62 Å", "from_the_defect_Å": 1.92, "in_the_perfect_film": "O at 1.81, 1.81, 1.83 and 1.86 Å; nearest metal Ga at 2.89 Å", "moved_from_there_Å": 0.29, "spin_in_s,_p_and_d": {"r²SCAN": "0.072 0.099 0.013", "LAK": "0.078 0.107 0.012", "HSE06": "0.075 0.104 0.015"}, "isotropic_coupling_MHz": {"r²SCAN": 1397, "LAK": 1472, "HSE06": 1424}, "principal_values_MHz": {"r²SCAN": [1328, 1331, 1530], "LAK": [1397, 1400, 1619], "HSE06": [1353, 1356, 1564]}}, {"nucleus": "⁶⁹Ga of atom 3", "neighbours": "O at 1.87, 1.89 and 1.92 Å; H at 1.81 Å; nearest metal Ga at 2.62 Å", "from_the_defect_Å": 1.58, "in_the_perfect_film": "O at 1.83, 1.84, 1.84 and 1.87 Å; nearest metal Ga at 2.95 Å", "moved_from_there_Å": 0.25, "spin_in_s,_p_and_d": {"r²SCAN": "0.028 0.035 0.020", "LAK": "0.027 0.036 0.020", "HSE06": "0.030 0.039 0.022"}, "isotropic_coupling_MHz": {"r²SCAN": 557, "LAK": 506, "HSE06": 576}, "principal_values_MHz": {"r²SCAN": [516, 525, 630], "LAK": [460, 471, 585], "HSE06": [533, 542, 654]}}, {"nucleus": "⁶⁷Zn of atom 71", "neighbours": "O at 1.91, 2.00 and 2.12 Å; H at 1.73 Å; nearest metal Ga at 3.24 Å", "from_the_defect_Å": 1.73, "in_the_perfect_film": "O at 2.00, 2.00, 2.03 and 2.03 Å; nearest metal Ga at 3.12 Å", "moved_from_there_Å": 0.35, "spin_in_s,_p_and_d": {"r²SCAN": "0.026 0.030 0.014", "LAK": "0.025 0.029 0.013", "HSE06": "0.026 0.030 0.011"}, "isotropic_coupling_MHz": {"r²SCAN": 117, "LAK": 106, "HSE06": 113}, "principal_values_MHz": {"r²SCAN": [109, 112, 131], "LAK": [98, 101, 119], "HSE06": [105, 107, 125]}}, {"nucleus": "¹⁷O of atom 92", "neighbours_(and_how_many_O_each_metal_has)": "Ga at 1.81 Å (3 O), Ga at 1.82 Å (4 O), Zn at 2.05 Å (5 O)", "from_the_defect_Å": 3.06, "in_the_perfect_film": "Ga at 1.81 Å (4 O), Ga at 1.82 Å (4 O), Zn at 2.02 Å (4 O)", "moved_from_there_Å": 0.09, "spin_in_s,_p_and_d": {"r²SCAN": "0.003 0.056 0.000", "LAK": "0.003 0.059 0.000", "HSE06": "0.003 0.055 0.000"}, "isotropic_coupling_MHz": {"r²SCAN": -25.7, "LAK": -28.3, "HSE06": -23.3}, "principal_values_MHz": {"r²SCAN": [-13.8, -14.2, -49.2], "LAK": [-16.8, -17.1, -51.1], "HSE06": [-11.4, -12.0, -46.5]}}, {"nucleus": "¹⁷O of atom 151", "neighbours_(and_how_many_O_each_metal_has)": "Ga at 1.80 Å (3 O), Ga at 1.91 Å (5 O), Ga at 1.95 Å (5 O)", "from_the_defect_Å": 3.27, "in_the_perfect_film": "Ga at 1.81 Å (4 O), Ga at 1.89 Å (5 O), Ga at 2.04 Å (5 O)", "moved_from_there_Å": 0.24, "spin_in_s,_p_and_d": {"r²SCAN": "0.005 0.049 0.000", "LAK": "0.005 0.051 0.000", "HSE06": "0.005 0.047 0.000"}, "isotropic_coupling_MHz": {"r²SCAN": -43.3, "LAK": -45.4, "HSE06": -42.1}, "principal_values_MHz": {"r²SCAN": [-32.7, -33.2, -64.2], "LAK": [-35.1, -35.4, -65.7], "HSE06": [-31.5, -32.3, -62.5]}}, {"nucleus": "⁶⁹Ga of atom 18", "neighbours": "O at 1.79, 1.84, 1.86 and 1.90 Å; nearest metal Ga at 3.00 Å", "from_the_defect_Å": 4.54, "in_the_perfect_film": "O at 1.79, 1.83, 1.87 and 1.89 Å; nearest metal Ga at 3.00 Å", "moved_from_there_Å": 0.03, "spin_in_s,_p_and_d": {"r²SCAN": "0.004 0.004 0.000", "LAK": "0.004 0.004 0.000", "HSE06": "0.004 0.004 0.000"}, "isotropic_coupling_MHz": {"r²SCAN": 82.7, "LAK": 72.8, "HSE06": 71.3}, "principal_values_MHz": {"r²SCAN": [79.8, 80.0, 88.3], "LAK": [69.8, 70.0, 78.6], "HSE06": [68.4, 68.6, 76.9]}}], "ESR_pattern's_standard_deviation_mT": {"whole": {"r²SCAN": 60.6, "LAK": 62.7, "HSE06": 61.8}, "without_the_nucleus_that_adds_most": {"r²SCAN": 23.4, "LAK": 21.3, "HSE06": 23.9}}, "run_times": ["r²SCAN single point with spin, and hyperfine couplings, in VASP (174 atoms): 1,231 s on 16 vCPUs (Intel Xeon).", "LAK single point with spin, and hyperfine couplings, in VASP (174 atoms): 1,717 s on 16 vCPUs (Intel Xeon).", "HSE06 single point with spin, and hyperfine couplings, in VASP (174 atoms): 3,116 s on 32 vCPUs (Intel Xeon)."]}